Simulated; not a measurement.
{"series": "Loss of py from Al(py)Z3 as a neutral molecule, in the gas", "what_changes": "the ligand Z, which stays", "about": "These values are gathered from the members' own records, and the series may have further members that aren't given here. A pair of members is compared in the methods that have both. The methods disagree on it if two put it in opposite orders, each by more than any stated margin, and it's otherwise too close to tell if one is within that margin. Signs are counted likewise. A percentage is null where the mean size is within the margin. Agreement between methods doesn't show that they're right.", "quantities": [{"quantity": "the reaction's enthalpy at 298 K, in kJ/mol", "methods_and_checks": ["Single points, in Gaussian bases, on PBE0-D3(BJ) structures, with shared vibrational and spin–orbit terms. CCSD(T) is in a triple-zeta basis, with MP2's correction to quadruple zeta. A member may never have been made. The check that follows covers only the members that are marked as within it. On 25 measured binding enthalpies of neutral ligands (mostly CO on transition metals, and amines and ethers on group 13), ωB97M-V is off by a mean of 13 kJ/mol (12%), and misses the marks that were set beforehand."], "members": [{"member": "AlH3(py) (Z = H)", "note": "It's within the check.", "ωB97M-V": 124.2, "PBE0-D3(BJ)": 128.9, "r²SCAN-D4": 131.8, "ωB97M(2)": 124.9, "CCSD(T)": 125.2}, {"member": "AlMe3(py) (Z = Me)", "note": "It's within the check.", "ωB97M-V": 108.1, "PBE0-D3(BJ)": 109.4, "r²SCAN-D4": 112.2, "ωB97M(2)": 109.3, "CCSD(T)": 111.4}, {"member": "AlEt3(py) (Z = Et)", "note": "It's within the check.", "ωB97M-V": 113.2, "PBE0-D3(BJ)": 113.7, "r²SCAN-D4": 116.3, "ωB97M(2)": 113.8, "CCSD(T)": 115.8}, {"member": "AlF3(py) (Z = F)", "note": "It's within the check.", "ωB97M-V": 179.0, "PBE0-D3(BJ)": 180.6, "r²SCAN-D4": 183.5, "ωB97M(2)": 178.7, "CCSD(T)": 177.5}, {"member": "AlCl3(py) (Z = Cl)", "note": "It's within the check.", "ωB97M-V": 170.2, "PBE0-D3(BJ)": 172.4, "r²SCAN-D4": 171.5, "ωB97M(2)": 171.9, "CCSD(T)": 170.1}, {"member": "AlBr3(py) (Z = Br)", "note": "It's within the check.", "ωB97M-V": 165.6, "PBE0-D3(BJ)": 167.1, "r²SCAN-D4": 164.7, "ωB97M(2)": 167.8, "CCSD(T)": 168.1}], "agreement": {"margin": 4.0, "all methods": {"on_each_member's_sign": {"agree": 6, "disagree": 0}, "on_each_pair's_order": {"agree": 14, "disagree": 0, "too_close_to_tell": 1}}, "PBE0-D3(BJ) against ωB97M-V": {"on_each_member's_sign": {"agree": 6, "disagree": 0}, "on_each_pair's_order": {"agree": 15, "disagree": 0}, "mean_difference": 1.97, "mean_absolute_difference_as_percent_of_the_mean_size": 1.4, "mean_absolute_difference_in_changes_between_members_as_percent_of_their_mean_size": 4.2}, "r²SCAN-D4 against ωB97M-V": {"on_each_member's_sign": {"agree": 6, "disagree": 0}, "on_each_pair's_order": {"agree": 15, "disagree": 0}, "mean_difference": 3.28, "mean_absolute_difference_as_percent_of_the_mean_size": 2.5, "mean_absolute_difference_in_changes_between_members_as_percent_of_their_mean_size": 9.4}, "ωB97M(2) against ωB97M-V": {"on_each_member's_sign": {"agree": 6, "disagree": 0}, "on_each_pair's_order": {"agree": 15, "disagree": 0}, "mean_difference": 1.02, "mean_absolute_difference_as_percent_of_the_mean_size": 0.8, "mean_absolute_difference_in_changes_between_members_as_percent_of_their_mean_size": 2.9}, "CCSD(T) against ωB97M-V": {"on_each_member's_sign": {"agree": 6, "disagree": 0}, "on_each_pair's_order": {"agree": 14, "disagree": 0, "too_close_to_tell": 1}, "mean_difference": 1.3, "mean_absolute_difference_as_percent_of_the_mean_size": 1.3, "mean_absolute_difference_in_changes_between_members_as_percent_of_their_mean_size": 5.9}}}, {"quantity": "the length of the bond that breaks, in Å", "methods_and_checks": ["Relaxed in PBE0-D3(BJ), in the DFT code. On 33 measured gas-phase bond lengths, PBE0-D3(BJ) is off by a mean of 0.009 Å (0.5%), and passes the marks that were set beforehand."], "members": [{"member": "AlH3(py) (Z = H)", "PBE0-D3(BJ)": 2.032}, {"member": "AlMe3(py) (Z = Me)", "PBE0-D3(BJ)": 2.057}, {"member": "AlEt3(py) (Z = Et)", "PBE0-D3(BJ)": 2.048}, {"member": "AlF3(py) (Z = F)", "PBE0-D3(BJ)": 1.969}, {"member": "AlCl3(py) (Z = Cl)", "PBE0-D3(BJ)": 1.979}, {"member": "AlBr3(py) (Z = Br)", "PBE0-D3(BJ)": 1.984}]}]}